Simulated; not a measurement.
{"formula": "Cs2AgF4", "space_group": "Cmce", "property": "the band gap in LAK, TASK, mTASK or HLE17, semilocal stand-ins for a hybrid", "method": {"name": "a meta-GGA made for gaps, starting from the crystal as relaxed in r²SCAN", "program": "VASP 6.6.1", "settings": {"functional": "HLE17"}, "run_in": "HLE17", "in_general": "Each meta-GGA is self-consistent on the ground state's structure and magnetic order, without spin–orbit coupling. In our tests against measured gaps, mean errors for s–p semiconductors and wide-gap insulators were: TASK +0.1 and −0.5 eV, mTASK +0.4 and +0.5, LAK −0.2 and −2.4, HLE17 −0.3 and −1.7, and r²SCAN −0.6 and −2.5. All were low for oxides with empty d shells, and TASK averaged −0.7 in oxides and fluorides. VASP gives the levels, and our own scripts find the band edges. Any check in GPAW calls Libxc through a wrapper of our own for LAK and HLE17, and makes some of its PAW files afresh.", "caveats": ["HLE17's authors scaled its exchange and correlation empirically, partly to match semiconductors' measured band gaps, and this crystal may have been among those used.", "An early structure has it in I4/mmm. This is the accepted orthorhombic one, with long and short Ag–F bonds in each layer."]}, "structure": {"cell": {"a": 14.309, "b": 6.45, "c": 6.45}, "sites": [["Cs", "8d", 0.3571, 0, 0], ["Ag", "4a", 0, 0, 0], ["F", "8d", 0.1491, 0, 0], ["F", "8f", 0, 0.2307, 0.2307]], "relaxed_in": "r²SCAN", "starting_structure": "a calculated one from the Materials Project"}, "values": {"band_gap_in_HLE17_in_eV": 0.86, "excess_of_the_least_direct_gap_over_the_band_gap_in_HLE17_in_eV": 0.36}, "notes_on_the_results": {"notes": ["Band gap in HLE17, by VASP, on the structure and in the magnetic order that r²SCAN gave: 0.86 eV, from the top of the valence bands at Γ in the majority spin to the bottom of the conduction bands at the zone-boundary point k = (1, 0, 0.5) in the other. The least direct gap within one spin is 1.23 eV, at a point near k = (0.05, 0.26, 0.15). Here k is in the reciprocal axes of the conventional cell.", "Band gap in r²SCAN itself, by our DFT code in the ground state: 0.76 eV, from the top of the valence bands at Γ in the majority spin to the bottom of the conduction bands at the zone-boundary point k = (1, 0, 0.5) in the other.", "Moments within atomic spheres in HLE17: Ag 0.53 μB (r²SCAN has 0.56)."]}, "run_times": {"this_calculation": ["VASP, HLE17 ground state and band-edge search, including its r²SCAN start (14 atoms, 64 k-points, spin-polarised): 18 min on 16 vCPUs (Intel Xeon)."]}}